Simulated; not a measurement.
{"formula": "ZrFeRhAl", "space_group": "F-43m", "property": "magnetic ground state among collinear orders", "method": {"name": "r²SCAN", "program": "dft", "known_error": "On insulators without a U in our tests, it told rightly whether a magnet has a net moment or is an antiferromagnet in 124 of 135, missed measured ordered moments by 0.4 μB on average, and gave an order to 9 of 22 that really have none. Its competing phases and elements may have used one too. Put on one zero, their energies agreed within 0.13 meV per atom in nine of ten, but about one magnetic run in fifty ended in another state."}, "notes": ["The moments are spins alone, and a site's is that within a sphere whose radius is about 0.4 of its atom's shortest bond.", "r²SCAN puts the magnetic metals Cr, Fe and Co too low in energy beside many of their compounds, so one that has been made can seem unstable, most of all where that element is among its competing phases."], "caution": "Some of these results are doubtful; see the notes after them.", "values": {"magnetic_order": "antiferromagnetic", "kind_of_order_is_decided_in_this_method": true, "net_moment_μB_per_formula_unit": 0.0, "site_moments_μB": {"Zr": [0.04, -0.04], "Fe": [1.0, -1.0]}, "list_of_orders": [{"order": "the ground state's order (spins opposed in half of the Fe–Fe pairs at 4.36 Å)", "energy_meV_per_magnetic_atom": -20}, {"order": "no moments", "energy_meV_per_magnetic_atom": 0}, {"order": "spins opposed in 2/3 of the Fe–Fe pairs at 4.36 Å (1.7 μB on Fe)", "energy_meV_per_magnetic_atom": 42}]}, "structure": {"cell": {"a": 6.178}, "sites": [["Zr", "4a", 0, 0, 0], ["Fe", "4c", 0.25, 0.25, 0.25], ["Rh", "4d", 0.75, 0.75, 0.75], ["Al", "4b", 0.5, 0.5, 0.5]], "relaxed_in": "r²SCAN", "starting_structure": "a calculated one from the Open Quantum Materials Database"}, "ground_state": {"method": "r²SCAN", "program": "dft", "energy_above_hull_meV_per_atom": 93}, "notes_on_the_results": {"notes": ["By their coarse meshes of k-points, the list's energies can be several meV off.", "Spins are opposed in half of the Fe–Fe pairs at 4.37 Å and in all at 6.18 Å. The spins form alternating (111) layers, 3.6 Å apart.", "This is the lowest state found from ten collinear starts. The list's distances and energies, per Fe, are from rougher runs with fewer k-points, on the structure relaxed from parallel spins. With the two compared states relaxed and with the full k-points, this state lies 22 meV per Fe below the state without moments.", "Calculated moments can open a gap as narrow as this crystal's in one that is really a metal, as r²SCAN's do in TaSe₂, though a real gap may also be wider."]}}